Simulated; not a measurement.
{"formula": "CaAu4Zn6", "space_group": "P-6m2", "property": "Mössbauer parameters", "of": {"nucleus": "197Au"}, "method": {"name": "r²SCAN", "program": "dft", "known_error": "Those of linear gold(I) were 11 to 38% too small, and those of square-planar gold(III) up to 1.9 mm/s off, most of all where the measured one is near zero."}, "notes": ["Spin–orbit coupling is left out, which can move the gradients at and beside Au. In our tests it moved some heavy elements' by next to nothing, and Bi's in Bi₂Se₃ by over half.", "The line was fitted to shifts from −1.47 to +2.45 mm/s, so one outside that range may be further off."], "caution": "Some of these results are doubtful; see the notes after them.", "structure": {"cell": {"a": 7.37, "c": 4.152}, "sites": [["Ca", "1a", 0, 0, 0], ["Au", "1c", "1/3", "2/3", 0], ["Au", "3k", 0.803, 0.197, 0.5], ["Zn", "3j", 0.5381, 0.4619, 0], ["Zn", "3k", 0.2044, 0.7956, 0.5]], "relaxed_in": "r²SCAN", "starting_structure": "a calculated one from the Alexandria database"}, "values": {"sites": {"Au1": {"isomer_shift_mm_per_s": null, "quadrupole_splitting_mm_per_s": -1.49, "Vzz_1e21_V_per_m2": -14.0, "asymmetry": 0, "Vzz_axis": "along c"}, "Au2": {"isomer_shift_mm_per_s": null, "quadrupole_splitting_mm_per_s": 0.32, "Vzz_1e21_V_per_m2": 2.79, "asymmetry": 0.72, "Vzz_axis": "along c"}}}, "ground_state": {"method": "r²SCAN", "program": "dft", "energy_above_hull_meV_per_atom": 4, "magnetic_order": "none"}, "notes_on_the_results": {"notes": ["The parameters are for atoms at rest. Velocities are for the γ ray of 77.3 keV. The splitting has the sign of eQVzz, for the ground level's tabulated quadrupole moment Q of +547 mb (Stone, IAEA, INDC(NDS)-0833, 2021). A site's number counts its element's sites in the structure's order.", "At Au1 the isomer shift comes out as +5.16 mm/s.", "At Au2 the isomer shift comes out as +4.39 mm/s.", "At Au2, a coarser mesh of k-points changes the quadrupole splitting by 0.05 mm/s.", "By Löwdin's projections in the DFT code, Au1's d orbitals hold 9.77 electrons, and dxy + dx²−y² − (dxz + dyz)/2 − dz² is +0.01, with z along the axis of Vzz; Au2's d orbitals hold 9.76 electrons, and dxy + dx²−y² − (dxz + dyz)/2 − dz² is 0.00, with z along the axis of Vzz. These counts move charge from anions to cations, so they compare only between sites with like neighbours, and to about 0.03 electron. A positive imbalance makes Vzz more positive, but uneven p orbitals, which aren't counted, often outweigh it.", "The isomer shift is against a source in Pt, from the density at the nucleus by a straight line that is fitted to the measured shifts of 12 sites. It misses those by nearly a fifth of their range, so the shift isn't given as a value."]}, "run_times": {"this_property": ["r²SCAN single point with electric field gradients (11 atoms, 1,215 k-points): 1.8 min on 4 vCPUs (Intel Xeon).", "r²SCAN single point with electric field gradients on a coarser k-mesh as a check (11 atoms, 588 k-points): 17 s on 4 vCPUs (Intel Xeon).", "r²SCAN single point (11 atoms, 588 k-points): 56 s on 4 vCPUs (AMD EPYC).", "Together these used 12 vCPU-minutes."]}}